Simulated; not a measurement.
{"formula": "CuNiF6", "space_group": "R-3", "property": "shifts of the vibrations at Γ with pressure", "method": {"name": "harmonic modes at Γ, from force constants by displacements in r²SCAN+U, in cells with 2% less and more volume, with the shape and atoms relaxed, in the same magnetic order", "program": "The DFT code, with our own scripts for the modes and their slopes", "known_error": "We haven't tested a magnet's slopes against measurement, but in 14 insulators without moments, half of 62 measured slopes, all under 10 cm⁻¹ per GPa, were met within 0.4."}, "notes": ["A Grüneisen parameter is −d ln ν/d ln V, and a slope is that times the frequency over the bulk modulus, both at zero pressure and 0 K.", "In our tests, two codes' Grüneisen parameters differed by up to 0.15 for lines above 170 cm⁻¹, and mostly by up to 0.4 for those from 90 to 150, and none under 90 was compared. For a line near 90 cm⁻¹ that pressure softens fast, they were −5.9 and −4.4.", "Polar modes are taken at their transverse frequencies.", "The remaining notes are on the crystal's structure and ground state.", "r²SCAN+U can choose the wrong magnetic order, or give one to a crystal that really has none."], "caution": "The crystal's structure or ground state is in some doubt; see the notes after the results.", "values": {"highest_mode_slope_cm-1_per_GPa": 2.7, "highest_mode_gruneisen_parameter": 0.19, "least_gruneisen_parameter_of_modes_from_50_cm-1": -0.01, "modes": [{"frequency_cm-1": 150, "symmetry": "Eg", "allowed_in": "Raman", "gruneisen_parameter": 3.3, "slope_cm-1_per_GPa": 12.1, "kinetic_energy_and_motion": "F 100%"}, {"frequency_cm-1": 190, "symmetry": "Eu", "allowed_in": "infrared", "gruneisen_parameter": 0.22, "slope_cm-1_per_GPa": 1.0, "kinetic_energy_and_motion": "F 96%"}, {"frequency_cm-1": 231, "symmetry": "Au", "allowed_in": "infrared", "gruneisen_parameter": 0.33, "slope_cm-1_per_GPa": 1.9, "kinetic_energy_and_motion": "F 64%, Ni 36%"}, {"frequency_cm-1": 235, "symmetry": "Ag", "allowed_in": "Raman", "gruneisen_parameter": 2.68, "slope_cm-1_per_GPa": 15.5, "kinetic_energy_and_motion": "F 100%"}, {"frequency_cm-1": 253, "symmetry": "Au", "allowed_in": "infrared", "gruneisen_parameter": 0.48, "slope_cm-1_per_GPa": 3.0, "kinetic_energy_and_motion": "F 71%, Cu 29%"}, {"frequency_cm-1": 259, "symmetry": "Eu", "allowed_in": "infrared", "gruneisen_parameter": -0.01, "slope_cm-1_per_GPa": -0.1, "kinetic_energy_and_motion": "F 38%, Cu 31%, Ni 31%"}, {"frequency_cm-1": 286, "symmetry": "Ag", "allowed_in": "Raman", "gruneisen_parameter": 0.89, "slope_cm-1_per_GPa": 6.3, "kinetic_energy_and_motion": "F 100%"}, {"frequency_cm-1": 316, "symmetry": "Eg", "allowed_in": "Raman", "gruneisen_parameter": 0.86, "slope_cm-1_per_GPa": 6.6, "kinetic_energy_and_motion": "F 100%"}, {"frequency_cm-1": 386, "symmetry": "Au", "allowed_in": "infrared", "gruneisen_parameter": 1.0, "slope_cm-1_per_GPa": 9.4, "kinetic_energy_and_motion": "Ni 34%, Cu 33%, F 33%"}, {"frequency_cm-1": 393, "symmetry": "Eu", "allowed_in": "infrared", "gruneisen_parameter": 0.71, "slope_cm-1_per_GPa": 6.8, "kinetic_energy_and_motion": "Ni 35%, F 34%, Cu 32%"}, {"frequency_cm-1": 425, "symmetry": "Eg", "allowed_in": "Raman", "gruneisen_parameter": 0.47, "slope_cm-1_per_GPa": 4.9, "kinetic_energy_and_motion": "F 100%; stretches Cu–F and Ni–F"}, {"frequency_cm-1": 513, "symmetry": "Au", "allowed_in": "infrared", "gruneisen_parameter": 0.39, "slope_cm-1_per_GPa": 4.9, "kinetic_energy_and_motion": "F 83%; stretches Cu–F and Ni–F"}, {"frequency_cm-1": 530, "symmetry": "Eu", "allowed_in": "infrared", "gruneisen_parameter": 0.4, "slope_cm-1_per_GPa": 5.2, "kinetic_energy_and_motion": "F 84%; stretches Cu–F and Ni–F"}, {"frequency_cm-1": 586, "symmetry": "Ag", "allowed_in": "Raman", "gruneisen_parameter": 0.19, "slope_cm-1_per_GPa": 2.7, "kinetic_energy_and_motion": "F 100%; stretches Cu–F and Ni–F"}], "bulk_modulus_GPa": 41, "percent_change_of_axes_for_1_percent_of_volume": {"a": 0.51, "c": -0.01}}, "structure": {"cell": {"a": 4.894, "c": 12.991}, "sites": [["Cu", "3a", 0, 0, 0], ["Ni", "3b", 0, 0, 0.5], ["F", "18f", -0.0011, 0.3724, 0.2499]], "relaxed_in": "r²SCAN+U (U = 2.4 eV on Ni)", "starting_structure": "a calculated one from the Materials Cloud three-dimensional crystals database, as copied in the data set Massive Atomic Diversity"}, "ground_state": {"method": "r²SCAN+U", "program": "dft", "energy_above_hull_meV_per_atom": 21, "magnetic_order": "ferrimagnetic", "kind_of_order_is_decided_in_this_method": false}, "notes_on_the_results": {"notes": ["A separate calculation of its harmonic spectrum, by frozen waves, found no imaginary mode at its own wavevectors.", "The remaining notes are on the crystal's structure and ground state.", "The crystal has moments on Cu, which has no U, and in our tests on such compounds the gap in r²SCAN+U was typically a third of HSE06's."]}, "run_times": {"this_property": ["r²SCAN+U relaxation in a fixed cell, 5 runs (8 atoms, 432 k-points, spin-polarised): from 10 s (1 step) to 25 s (4 steps) on 16 vCPUs (Intel Xeon), summing to 84 s.", "r²SCAN+U finite-difference Γ-point phonons with their ground state, 3 runs (8 atoms, 196 k-points, spin-polarised): 91 s to 2.0 min each on 16 vCPUs (Intel Xeon), summing to 5.4 min.", "Together these used 1.8 vCPU-hours."]}}